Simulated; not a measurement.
{"formula": "TlCu6S4", "space_group": "I4/mmm", "property": "relaxed structure and formation energy", "method": {"name": "r²SCAN", "program": "our DFT code", "known_error": "On compounds other than oxides and halides in our tests, it missed measured formation enthalpies by 0.06 eV per atom and volumes by 1.6% on average. Its competing phases and elements may have used one too. Put on one zero, their energies agreed within 0.13 meV per atom in nine of ten, but about one magnetic run in fifty ended in another state."}, "notes": ["A learned potential took the relaxation's first steps, and DFT finished it. No distortion of lower symmetry was looked for, except any that an order of spins or orbitals brings, so the crystal may be unstable against one.", "The values with spin–orbit coupling rest on a further run, with no atom moved. All the others leave it out. In our tests on six compounds, our DFT code and VASP differed by 0.01 eV per atom on average in the coupling's effect on the formation energy.", "The hull is built from a list of measured and predicted phases of these elements, in the same method. Most of those were relaxed by a learned potential and then loosely by DFT, which in a few left the potential's cell as it was.", "In our tests the cohesive energies of 22 transition metals missed by 0.4 eV per atom on average, and a compound carries its elements' errors in proportion.", "Without spin–orbit coupling, which lowers free atoms of Tl, Pb, Bi and Po, the cohesive energy is too high.", "The states at the Fermi level are averaged over about 0.1 eV.", "A label such as Cu1 counts that element's sites, in the structure's order.", "The formation energy is relative to hcp Tl, fcc Cu and orthorhombic S₈.", "Our list of phases has no other structure of this formula, so none was compared."], "structure": {"cell": {"a": 3.893, "c": 24.2}, "sites": [["Tl", "2a", 0, 0, 0], ["Cu", "4d", 0, 0.5, 0.25], ["Cu", "8g", 0, 0.5, 0.13], ["S", "4e", 0, 0, 0.1944], ["S", "4e", 0, 0, 0.4183]], "relaxed_in": "r²SCAN", "before_relaxation": {"source": "a calculated one from the Materials Project", "space_group": "I4/mmm", "cell": {"a": 3.926, "c": 24.113}, "sites": [["Tl", "2a", 0, 0, 0], ["Cu", "4d", 0, 0.5, 0.25], ["Cu", "8g", 0, 0.5, 0.1293], ["S", "4e", 0, 0, 0.1945], ["S", "4e", 0, 0, 0.419]]}}, "values": {"formation_energy_eV_per_atom": -0.262, "energy_above_hull_meV_per_atom": 23, "cohesive_energy_eV_per_atom": 3.65, "band_gap_eV": 0.0, "states_at_fermi_level_per_eV_per_atom": 0.4, "unenhanced_sommerfeld_coefficient_mJ_per_K2_per_mol_of_atoms": 0.95, "density_g_per_cm3": 6.46, "volume_Å3_per_atom": 16.67, "magnetic_order": "none", "formation_energy_with_spin_orbit_eV_per_atom": -0.247, "band_gap_with_spin_orbit_eV": 0.0, "states_at_fermi_level_with_spin_orbit_per_eV_per_atom": 0.42, "dimensions_of_bonding": 3, "is_polar": false, "nearest_neighbours_Å": {"Cu–S": 2.27, "Tl–S": 3.39}, "neighbours": {"Tl": "8 S at 3.39 Å [TlS₈ cube]", "Cu1": "4 S at 2.37 Å and 6 Cu (4 at 2.75 and 2 at 2.90 Å) [CuS₄ tetrahedron]", "Cu2": "4 S (2 at 2.27 and 2 at 2.49 Å) and 5 Cu (4 at 2.75 and 1 at 2.90 Å) [CuS₄ tetrahedron, angles 103 to 118°]", "S1": "8 Cu (4 at 2.37 and 4 at 2.49 Å)", "S2": "4 Cu at 2.27 Å and 4 Tl at 3.39 Å"}, "shortest_distances_of_other_pairs_Å": {"Tl–Cu": 3.7, "Tl–Tl": 3.89}, "lowest_mixture_of_other_formulas": [{"formula": "Tl3Cu8S6", "space_group": "C2/m", "share_of_atoms": 0.515, "formation_energy_eV_per_atom": -0.317, "structure_is_by_analogy": true}, {"formula": "Cu3S2", "space_group": "P-42_1m", "share_of_atoms": 0.455, "formation_energy_eV_per_atom": -0.267, "structure_is_by_analogy": true}, {"formula": "Cu", "share_of_atoms": 0.03}], "energy_above_that_mixture_meV_per_atom": 23}, "notes_on_the_results": {"notes": ["Through its 8 S, Tl shares faces with 4 Tl, edges with 4 Tl and 8 Cu, and corners with 16 Cu. Through its 4 S, Cu1 shares edges with 6 Cu, and corners with 16 Cu (Cu–S–Cu 111 to 176°). Through its 4 S, Cu2 shares edges with 2 Tl and 5 Cu, and corners with 4 Tl and 10 Cu (Cu–S–Cu 103 to 176°).", "The relaxed crystal is itself among the listed phases, one from the Materials Project, and the Materials Project or the COD lists a sample in its space group.", "No lower state came from starting with parallel spins.", "Its Fermi level lies about 0.4 eV below a gap of about 1.0 eV, with 1 hole between them for every 11 atoms."]}, "run_times": {"relaxation_and_ground_state": ["Our DFT code, r²SCAN single point, 4 runs (11 atoms): from 10 s (243 k-points, light settings) to 13 s (243 k-points, spin-polarised, light settings) on 4 vCPUs (AMD EPYC), summing to 46 s.", "Our DFT code, r²SCAN relaxation, 2 runs (11 atoms): 10 s (200 k-points, 6 steps) and 12 s (484 k-points, 2 steps) on 16 vCPUs (AMD EPYC).", "Our DFT code, r²SCAN single point with band energies (11 atoms, 256 k-points, bands at 119 k-points): 9 s on 16 vCPUs (AMD EPYC).", "Our DFT code, r²SCAN single point with density of states (11 atoms, 144 k-points, 1,152-point k-mesh for the density of states): 9 s on 16 vCPUs (AMD EPYC).", "Our DFT code, r²SCAN+SOC single point with density of states (11 atoms, 144 k-points, 1,152-point k-mesh for the density of states): 25 s on 16 vCPUs (AMD EPYC).", "Together these used 20 vCPU-minutes."]}}